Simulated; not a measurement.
{"formula": "NaF", "space_group": "Fm-3m", "property": "sound speeds, the Debye temperature, and rough estimates of the thermal conductivity", "method": {"name": "Christoffel's equation for sound, starting from the crystal as relaxed in r²SCAN+D4", "program": "dft", "run_in": "r²SCAN+D4", "by_quantity": ["Debye temperature, longitudinal speed of sound, transverse speed of sound: r²SCAN+D4, from the elastic constants"], "in_general": "The elastic constants, from strained cells in the ground state's own method, give the speeds and the Debye temperature. Cahill's model gives the conductivity of a glass, and Slack's formula a rough one for the crystal, with no scattering calculated and the anharmonicity guessed from Poisson's ratio. In our test on 51 measured crystals, with r²SCAN's elastic constants, Slack's was typically off by a factor of 2.6, either way. The ground state's own program gives the stresses. Our own scripts fit the elastic constants to them, and apply the published formulas."}, "values": {"longitudinal_sound_speed_of_a_polycrystal_in_km/s": 5.97, "shear_sound_speed_of_a_polycrystal_in_km/s": 3.53, "Debye_mean_of_the_sound_speeds_in_km/s": 3.88, "highest_sound_speed_in_any_direction_in_km/s": 6.48, "lowest_sound_speed_in_any_direction_in_km/s": 3.16, "acoustic_impedance_of_a_polycrystal_in_MRayl": 17.3, "Debye_temperature_from_the_elastic_constants_in_K": 504, "least_lattice_thermal_conductivity_at_300_K_by_Cahill's_model_in_W/(m_K)": 1.17, "lattice_thermal_conductivity_at_300_K_by_Slack's_formula_in_W/(m_K)": 20.7}, "structure": {"cell": {"a": 4.586}, "sites": [["Na", "4a", 0, 0, 0], ["F", "4b", 0.5, 0.5, 0.5]], "relaxed_in": "r²SCAN+D4", "starting_structure": "a measured one from the Crystallography Open Database"}, "notes_on_the_results": {"notes": ["Sound, from the elastic constants by the DFT code's r²SCAN+D4: in a polycrystal 5.97 km/s lengthwise and 3.53 in shear, from a bulk modulus of 55.3 GPa, a shear modulus of 36.0 GPa and a density of 2.89 g/cm³. Its acoustic impedance is 17.3 MRayl.", "The three waves' speeds in km/s are 6.48, 3.16 and 3.16 along a. Over all directions they range from 3.16 to 6.48.", "Debye temperature: 504 K, from a mean speed of 3.88 km/s, which is over the single crystal's directions and weights the slowest waves most.", "Cahill's model gives 1.17 W/(m K) at 300 K for the conductivity that its lattice would have as a glass, which is roughly the least that it could have.", "Slack's formula gives 21 W/(m K) at 300 K, for 2 atoms in the primitive cell and a Grüneisen parameter of 1.42, which is only guessed from Poisson's ratio, 0.23. No scattering of phonons was calculated.", "A scan of these strained cells with the program dftd4 found no sharp step in D4."]}, "run_times": {"this_calculation": ["r²SCAN+D4 relaxation in a fixed cell for the elastic constants, 3 runs (2 atoms, 9×9×9 k-mesh, 1 step): 1 to 2 s each on 4 vCPUs, summing to 5 s.", "dftd4, D4 dispersion coefficients under strain (2 atoms): 1 s on 4 vCPUs (AMD EPYC).", "Together these used 24 vCPU-seconds."]}}